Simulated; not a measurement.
{"material": "amorphous SiO₂/largely crystalline HfO₂ with an oxide layer of 50% Ag and 50% V", "family": "dipole layers between amorphous silica and largely crystalline hafnia", "design": {"dopant": "Ag", "codopant": "V", "share": 50}, "added_cations_1e14_per_cm2": {"Ag": 3.63, "V": 3.63}, "method": "Learned potentials made this structure. NEP89 quenched the two films, and PET-MAD relaxed them, and then, with every mass set to 25 u, melted the middle of the stack at 5000 K, held it at 3200 K for 4.5 ps, cooled it to 1400 K in 9 ps and then to 100 K, and relaxed it. r²SCAN at 500 eV (PAW, Γ point, dipole correction) then relaxed it for up to 12 steps, towards 0.12 eV/Å. Atoms tagged 0 stayed where the potentials put them, and those tagged 2 moved as one body. The undoped stacks' and crystalline oxides' values were calculated beforehand in the DFT code, with the same PAW files. A threshold shift is the vacuum step of a blank, which is the same stack with a layer of HfO₂, less this stack's.", "check_against_measurements": "This method missed its check: for six elements, differences between mean shifts were 0.32 V off, where 0.25 was allowed and predicting no change gives 0.44. That supports a large change's direction, and not its size. The other quantities are unchecked. No measured shift was compared for Ag. No measured shift was compared for V.", "limits": "There is no silicon channel, gate metal or fixed charge, and the layer was put at the interface by hand. The potentials have no explicit long-range electrostatics. PET-MAD's energies favour large dipoles more than r²SCAN's do, so it probably exaggerates differences between layers. The slab's free faces can set its gap. The melt's height is fixed by an assumed volume for each oxide, which the added thickness mostly repeats.", "note": "This is one small glass. Its step scatters from glass to glass by 0.6 to 1.2 V, depending on the layer, so only the mean of many is a prediction. A state's shares are as the DFT code divides it among the atoms, and another division would give other shares.", "zero_of_the_shifts": "The blank only adds HfO₂ to HfO₂, which should shift nothing, yet its vacuum step lies 0.26 ± 0.05 V from that of the stack with no layer, for an unknown cause. So the zero of these shifts is unsure by about that much, and those from the blank were mostly more negative than the measured ones.", "threshold_shift_of_all_cells_V": {"mean": -0.588, "standard_error": 0.077, "cells": 123, "mean_from_the_stack_with_no_layer": -0.32}, "r2SCAN": {"vacuum_step_hafnia_less_silica_eV": -1.147, "slab_gap_eV": 1.995, "highest_filled_state_shares": {"Si": 0.02, "O": 0.38, "Hf": 0.0, "V": 0.02, "Ag": 0.58}, "lowest_empty_state_shares": {"Si": 0.0, "O": 0.26, "Hf": 0.02, "V": 0.72, "Ag": 0.01}, "threshold_shift_V": -0.454, "largest_force_left_eV_per_angstrom": 0.098, "dopants": {"Ag": {"effective_coordination_number": 2.59, "oxygen_bond_angstrom": 2.231, "share_of_its_oxygens_on_Si": 0.3, "share_of_its_oxygens_on_Hf": 0.4}, "V": {"effective_coordination_number": 3.83, "oxygen_bond_angstrom": 1.71, "share_of_its_oxygens_on_Si": 0.07, "share_of_its_oxygens_on_Hf": 0.57}}, "Si_O_Si_bridges": 47, "oxygens_on_one_Si": 2, "O_O_bonds": 0}, "structure_from_the_learned_potentials": {"cell_angstrom": [10.5, 10.5, 29.0], "elements": "Si Si Si Si O Si O O O O O O O O Si O Si O O O O Si Si O Si O Si Si O Si O Si O O Si O O Si Si O Si O O O Si O Si O O O O O O O O Si O O O Si O O O O O O Si O O O Si O O O O Hf Hf Hf O O Hf O Hf O Hf O O Hf O O Hf Hf O O Hf Hf O O Hf Hf O O O O Hf O O Hf O Hf O O Hf O O O O O O O Hf O O O O Hf Hf O O O O O Hf Hf O O O O O O O O Hf Hf V O O O Ag O O Ag O Ag O O O O Ag O V O V V", "tags": "10110101010010101001100110010000001010010001110011011111001011010101111012222222211112211112212111111122111221212121221211121121221112221212222211111111111111111111", "positions_angstrom": [[5.156, 9.973, 11.575], [0.029, 0.477, 6.088], [3.809, 1.998, 11.528], [1.356, 1.146, 9.754], [0.359, 4.674, 5.448], [9.247, 2.538, 10.817], [9.82, 3.483, 7.471], [0.685, 4.583, 16.432], [0.684, 6.24, 7.658], [8.594, 1.226, 11.538], [0.181, 1.954, 5.436], [3.672, 9.9, 7.74], [10.135, 7.653, 9.872], [10.15, 7.222, 5.46], [4.404, 3.898, 9.384], [7.643, 7.976, 5.537], [10.288, 6.264, 9.002], [6.54, 6.491, 7.336], [8.519, 3.264, 5.168], [4.912, 10.235, 9.992], [1.318, 8.312, 11.92], [5.299, 6.483, 8.347], [2.772, 0.63, 7.138], [3.452, 3.148, 12.576], [8.243, 10.157, 11.205], [7.267, 3.893, 7.39], [9.726, 9.904, 8.609], [2.023, 5.146, 10.887], [4.418, 3.445, 7.839], [9.18, 8.419, 5.964], [9.658, 9.838, 5.288], [4.358, 3.107, 6.269], [4.987, 6.878, 5.257], [2.139, 1.494, 8.366], [10.197, 4.952, 12.538], [1.559, 10.446, 6.296], [4.133, 8.738, 12.022], [0.732, 6.16, 6.028], [6.57, 6.749, 5.747], [5.232, 7.962, 8.959], [3.713, 6.039, 5.92], [9.44, 8.628, 7.583], [3.912, 6.239, 7.524], [4.796, 2.656, 10.355], [4.156, 9.162, 9.065], [2.95, 6.424, 11.269], [8.556, 4.02, 8.345], [9.779, 0.637, 7.532], [4.696, 0.84, 12.293], [9.924, 4.652, 14.095], [2.232, 6.563, 5.527], [0.214, 2.202, 10.21], [5.331, 5.264, 9.444], [9.298, 9.126, 11.91], [8.305, 3.066, 9.611], [10.284, 7.908, 11.502], [7.074, 5.351, 5.097], [8.817, 5.601, 8.668], [9.338, 3.807, 11.804], [9.993, 3.36, 5.859], [9.833, 6.506, 12.21], [2.499, 1.2, 10.907], [3.708, 4.437, 5.572], [0.573, 10.208, 9.518], [3.584, 1.677, 6.18], [0.656, 5.373, 10.033], [7.146, 3.866, 5.765], [2.893, 4.216, 9.914], [2.828, 8.578, 9.787], [8.432, 10.0, 9.592], [2.814, 8.04, 11.315], [5.812, 2.971, 5.535], [0.69, 2.843, 20.099], [0.712, 6.636, 23.85], [7.716, 6.636, 23.843], [4.215, 0.017, 22.373], [5.964, 2.682, 23.473], [7.715, 0.019, 22.374], [5.965, 4.152, 22.08], [9.467, 6.681, 21.888], [9.464, 2.681, 23.48], [6.015, 0.212, 18.365], [4.232, 9.562, 18.518], [7.513, 2.866, 19.622], [0.847, 9.522, 18.574], [5.966, 6.68, 21.887], [9.465, 4.153, 22.089], [4.124, 4.222, 18.612], [2.412, 3.099, 18.271], [4.235, 5.528, 20.242], [7.632, 9.471, 18.639], [7.715, 5.267, 22.37], [7.711, 3.829, 23.9], [0.793, 5.563, 20.241], [0.715, 5.269, 22.376], [7.954, 4.478, 18.261], [2.523, 8.32, 18.111], [9.165, 0.63, 18.066], [0.787, 4.334, 18.568], [2.422, 1.738, 19.809], [2.594, 5.594, 18.258], [4.224, 2.871, 20.124], [2.461, 1.433, 21.89], [2.464, 9.405, 22.089], [9.397, 1.833, 19.784], [0.54, 0.321, 20.138], [9.034, 1.374, 15.233], [0.713, 0.019, 22.376], [5.966, 1.43, 21.89], [5.98, 6.805, 19.724], [2.461, 6.684, 21.892], [9.588, 3.232, 18.278], [4.215, 5.268, 22.372], [5.93, 5.252, 18.264], [4.216, 6.634, 23.846], [7.643, 8.043, 20.064], [9.464, 9.404, 22.084], [4.216, 3.827, 23.898], [4.228, 0.284, 20.222], [5.966, 9.402, 22.083], [5.894, 1.656, 19.76], [7.763, 0.331, 20.237], [7.773, 5.546, 20.131], [0.714, 1.387, 23.851], [5.02, 2.465, 17.778], [9.516, 7.042, 19.835], [2.464, 2.681, 23.476], [6.76, 9.749, 11.758], [7.713, 9.078, 23.901], [0.712, 9.079, 23.901], [0.852, 8.086, 20.03], [2.464, 0.306, 18.429], [2.544, 6.931, 19.781], [2.463, 7.932, 23.477], [4.215, 9.076, 23.9], [0.715, 3.83, 23.903], [10.337, 7.024, 15.322], [7.715, 1.387, 23.85], [4.274, 8.042, 19.946], [4.214, 1.385, 23.845], [2.465, 4.154, 22.087], [9.464, 1.432, 21.894], [5.965, 7.93, 23.473], [9.464, 7.931, 23.474], [7.481, 2.348, 15.284], [1.304, 4.676, 12.295], [8.273, 5.367, 16.253], [6.1, 1.283, 15.271], [7.308, 7.275, 16.474], [9.498, 8.579, 18.447], [7.299, 3.487, 14.115], [5.348, 3.551, 13.381], [9.631, 5.772, 18.309], [1.575, 7.515, 16.379], [0.355, 9.924, 16.433], [8.042, 9.501, 16.39], [3.523, 2.224, 15.529], [7.405, 3.046, 16.779], [2.113, 3.599, 14.438], [4.166, 10.3, 16.542], [9.318, 0.101, 16.4], [5.998, 8.189, 18.104], [4.661, 1.407, 16.342], [9.916, 5.461, 15.661]]}, "structure_after_r2SCAN": {"cell_angstrom": [10.5, 10.5, 29.0], "elements": "Si Si Si Si O Si O O O O O O O O Si O Si O O O O Si Si O Si O Si Si O Si O Si O O Si O O Si Si O Si O O O Si O Si O O O O O O O O Si O O O Si O O O O O O Si O O O Si O O O O Hf Hf Hf O O Hf O Hf O Hf O O Hf O O Hf Hf O O Hf Hf O O Hf Hf O O O O Hf O O Hf O Hf O O Hf O O O O O O O Hf O O O O Hf Hf O O O O O Hf Hf O O O O O O O O Hf Hf V O O O Ag O O Ag O Ag O O O O Ag O V O V V", "tags": "10110101010010101001100110010000001010010001110011011111001011010101111012222222211112211112212111111122111221212121221211121121221112221212222211111111111111111111", "positions_angstrom": [[5.186, 9.956, 11.57], [0.029, 0.477, 6.088], [3.866, 1.988, 11.529], [1.377, 1.147, 9.769], [0.359, 4.674, 5.448], [9.291, 2.553, 10.865], [9.82, 3.483, 7.471], [0.953, 4.877, 16.683], [0.684, 6.24, 7.658], [8.638, 1.212, 11.543], [0.181, 1.954, 5.436], [3.672, 9.9, 7.74], [10.159, 7.616, 9.897], [10.15, 7.222, 5.46], [4.431, 3.889, 9.384], [7.643, 7.976, 5.537], [10.295, 6.24, 9.008], [6.54, 6.491, 7.336], [8.519, 3.264, 5.168], [4.94, 10.229, 9.99], [1.34, 8.309, 11.926], [5.299, 6.483, 8.347], [2.772, 0.63, 7.138], [3.564, 3.13, 12.599], [8.276, 10.144, 11.213], [7.267, 3.893, 7.39], [9.726, 9.904, 8.609], [2.038, 5.134, 10.855], [4.418, 3.445, 7.839], [9.18, 8.419, 5.964], [9.658, 9.838, 5.288], [4.358, 3.107, 6.269], [4.987, 6.878, 5.257], [2.139, 1.494, 8.366], [10.3, 4.921, 12.629], [1.559, 10.446, 6.296], [4.156, 8.722, 12.016], [0.732, 6.16, 6.028], [6.57, 6.749, 5.747], [5.226, 7.958, 8.964], [3.713, 6.039, 5.92], [9.44, 8.628, 7.583], [3.912, 6.239, 7.524], [4.841, 2.646, 10.345], [4.164, 9.17, 9.066], [2.955, 6.428, 11.211], [8.556, 4.02, 8.345], [9.779, 0.637, 7.532], [4.737, 0.82, 12.295], [10.187, 4.689, 14.223], [2.232, 6.563, 5.527], [0.25, 2.21, 10.24], [5.352, 5.259, 9.438], [9.311, 9.087, 11.912], [8.356, 3.11, 9.658], [10.311, 7.872, 11.526], [7.074, 5.351, 5.097], [8.817, 5.601, 8.668], [9.409, 3.77, 11.924], [9.993, 3.36, 5.859], [9.903, 6.47, 12.264], [2.542, 1.206, 10.906], [3.708, 4.437, 5.572], [0.572, 10.216, 9.522], [3.584, 1.677, 6.18], [0.664, 5.321, 10.01], [7.146, 3.866, 5.765], [2.922, 4.196, 9.91], [2.831, 8.613, 9.792], [8.44, 9.984, 9.598], [2.826, 8.04, 11.305], [5.812, 2.971, 5.535], [1.0, 3.264, 20.385], [1.026, 7.065, 24.147], [8.029, 7.065, 24.14], [4.529, 0.446, 22.669], [6.278, 3.111, 23.77], [8.028, 0.448, 22.671], [6.278, 4.581, 22.377], [9.781, 7.11, 22.184], [9.778, 3.11, 23.776], [6.314, 0.617, 18.651], [4.535, 9.969, 18.812], [7.814, 3.286, 19.882], [1.158, 9.923, 18.869], [6.28, 7.109, 22.184], [9.779, 4.582, 22.386], [4.44, 4.638, 18.902], [2.732, 3.499, 18.566], [4.544, 5.944, 20.529], [7.941, 9.881, 18.928], [8.029, 5.696, 22.667], [8.024, 4.258, 24.197], [1.121, 5.976, 20.534], [1.029, 5.698, 22.672], [8.275, 4.881, 18.53], [2.81, 8.716, 18.378], [9.429, 1.05, 18.351], [1.092, 4.732, 18.858], [2.736, 2.158, 20.108], [2.894, 5.995, 18.54], [4.539, 3.292, 20.42], [2.775, 1.862, 22.187], [2.777, 9.834, 22.386], [9.701, 2.241, 20.073], [0.83, 0.743, 20.423], [9.346, 1.774, 15.496], [1.026, 0.448, 22.673], [6.28, 1.858, 22.187], [6.296, 7.216, 20.013], [2.775, 7.112, 22.189], [9.893, 3.623, 18.561], [4.528, 5.697, 22.668], [6.249, 5.664, 18.544], [4.53, 7.063, 24.143], [7.946, 8.466, 20.363], [9.778, 9.833, 22.381], [4.529, 4.256, 24.195], [4.551, 0.7, 20.518], [6.279, 9.83, 22.38], [6.204, 2.068, 20.054], [8.068, 0.756, 20.53], [8.068, 5.965, 20.428], [1.028, 1.816, 24.148], [5.348, 2.88, 18.084], [9.818, 7.454, 20.135], [2.778, 3.11, 23.773], [6.79, 9.735, 11.758], [8.027, 9.507, 24.197], [1.025, 9.508, 24.198], [1.167, 8.501, 20.328], [2.775, 0.701, 18.759], [2.845, 7.334, 20.064], [2.777, 8.361, 23.774], [4.529, 9.505, 24.197], [1.029, 4.258, 24.2], [10.91, 7.175, 15.271], [8.029, 1.815, 24.146], [4.576, 8.454, 20.224], [4.528, 1.814, 24.142], [2.778, 4.583, 22.384], [9.778, 1.861, 22.19], [6.279, 8.359, 23.77], [9.777, 8.359, 23.77], [7.784, 2.744, 15.526], [1.38, 4.65, 12.272], [8.763, 5.814, 16.453], [6.514, 1.567, 15.686], [7.651, 7.638, 16.744], [9.806, 8.984, 18.754], [7.403, 3.71, 14.25], [5.458, 3.558, 13.462], [9.929, 6.157, 18.652], [1.853, 7.916, 16.616], [0.665, 10.345, 16.758], [8.374, 9.888, 16.68], [4.035, 2.707, 15.701], [7.696, 3.575, 16.96], [2.312, 3.604, 14.466], [4.428, 10.751, 16.841], [9.621, 0.518, 16.691], [6.324, 8.59, 18.389], [5.025, 1.82, 16.649], [10.323, 5.689, 15.712]]}, "run_times": ["melt and quench of 2 cells with the learned potential PET-MAD, 64 runs (164 atoms): 2,254 to 5,257 s each on 4 vCPUs (AMD EPYC, Intel Xeon).", "r²SCAN relaxation, 126 runs (164 atoms): 85 to 1,202 s each on 16 vCPUs (AMD EPYC, Intel Xeon).", "HSE06 single point, 4 runs (164 atoms): 884 to 1,703 s each on 16 vCPUs (Intel Xeon)."]}